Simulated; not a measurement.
{"formula": "Fe", "space_group": "Im-3m", "property": "relaxed structure and ground state", "method": {"name": "PBE+D3", "program": "dft", "in_general": "The crystal is relaxed with density functional theory in a plane-wave PAW code, using PBE+D3, with spin. That is PBE, a GGA functional, with the D3(BJ) correction for dispersion forces. DFT starts from a learned potential's guess (PET-MAD or PET-OMat) where that lies near the starting structure, and from the starting structure too where the guess goes far. A few collinear magnetic orders are tried wherever a moment survives, and the relaxation keeps the starting symmetry unless such an order lowers it. All this is at 0 K, for perfectly ordered crystals, without zero-point energy, spin–orbit coupling or a Hubbard U."}, "structure": {"cell": {"a": 2.807}, "sites": [["Fe", "2a", 0, 0, 0]], "relaxed_in": "PBE+D3", "starting_structure": "a measured one from the Crystallography Open Database", "before_relaxation": {"space_group": "Im-3m", "cell": {"a": 2.865}, "sites": [["Fe", "2a", 0, 0, 0]]}}, "values": {"volume_Å3_per_atom": 11.05, "density_g_per_cm3": 8.39, "formation_energy_eV_per_atom": 0.0, "band_gap_eV": 0.0, "magnetic_order": "ferromagnetic", "net_spin_moment_μB_per_formula_unit": 2.13, "largest_atomic_spin_moment_μB": 2.17}, "measured": ["Measured at 298 K: a = 2.865 Å (Zhang and Guyot, Physics and Chemistry of Minerals, 1999; COD 9006587). The relaxed volume is 6.0% smaller."], "notes_on_the_results": {"notes": ["Relaxed Fe: space group Im-3m, 1 atom in the primitive cell, 11.05 Å³ per atom, 8.39 g/cm³", "Neighbours: Fe has 14 Fe (8 at 2.43 and 6 at 2.81 Å).", "Formation energy: 0.000 eV per atom, from ferromagnetic bcc Fe (space group Im-3m).", "Magnetism: ferromagnetic, with a net moment of 2.13 μB per formula unit (μ₀M = 2.244 T). The moments within atomic spheres, whose radii are about 0.4 of each atom's shortest bond and so grow with it, are Fe 2.17 μB.", "This is the lowest state found from nine collinear starts. On the structure relaxed from parallel spins, rougher runs with fewer k-points give the states these energies in meV per Fe, by the share of Fe–Fe pairs that are opposed: parallel, 0; 1/4 at 2.43 Å and 1/3 at 2.80 Å, +85; half at 2.43 Å and all at 2.80 Å, +171; half at 2.43 Å and 1/3 at 2.80 Å, +181; all at 2.43 Å and none at 2.80 Å (1.3 μB on Fe), +436. With each relaxed and with the full k-points, the best other state lies 64 meV per Fe higher. The best other state turns over less often than the simplest orders do, as with two layers up and two down, or unevenly, as with one spin in four. The lowest of those simplest orders lies at +208 meV per Fe in the rougher runs. The list leaves out further states, from +208 up.", "Band gap (PBE+D3): none, so it is a metal. The density of states at the Fermi level, averaged over about 0.1 eV, is 0.95 per eV per atom. Its spin polarisation is 49%, in favour of the majority spin."]}, "run_times": {"this_calculation": ["PBE+D3 single point, 14 runs: from 1 s (1 atom, 10×10×10 k-mesh, spin-polarised) to 6 s (4 atoms, 2,000 k-points, spin-polarised, light settings) on 4 vCPUs (AMD EPYC), summing to 27 s.", "PBE+D3 relaxation, 7 runs (spin-polarised): from 5 s (1 atom, 20×20×20 k-mesh, 5 steps) to 54 s (2 atoms, 3,888 k-points, 14 steps) on 4 vCPUs (AMD EPYC), summing to 3.1 min.", "PBE+D3 relaxation (4 atoms, 4,840 k-points, spin-polarised, 7 steps): 65 s on 16 vCPUs (Intel Xeon).", "PBE+D3 single point with band energies (1 atom, 27×27×27 k-mesh, bands at 572 k-points, spin-polarised): 4 s on 4 vCPUs (AMD EPYC).", "s-dftd3, D3 dispersion energies at several volumes (1 atom): 1 s on 4 vCPUs (AMD EPYC).", "Together these used 32 vCPU-minutes."]}}